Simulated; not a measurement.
{"formula": "MgGeTe2", "space_group": "R-3m", "property": "point defect", "of": {"defect": "Ge vacancy"}, "method": {"name": "HSE06 supercell at one k-point, with the atoms held where r²SCAN+rVV10 left them after a search in PBEsol, and corrected for its size", "program": "VASP 6.6.1, with our DFT code for the band gap and the permittivities, and pydefect 0.10.1 for the correction"}, "notes": ["At a charge of 0 or above, the vacancy's holes can bond the anions around it in many ways. So further starting structures brought those anions together, or moved one towards the empty site. The most promising new structures, if any, were also relaxed in r²SCAN+rVV10, and count where it finds them clearly lower. A still lower one isn't ruled out.", "A shallow level's depth isn't the hybrid's own, since the model takes its mass and permittivity from the study in r²SCAN."], "caution": "Some of these results are doubtful; see the notes after them.", "values": {"host_band_gap_eV": 0.63, "stable_charges": [0, -1, -2], "further_charges_may_be_stable": true, "transition_levels": [{"charges": "0/-1", "above_valence_band_eV": 0.0, "below_conduction_band_eV": 0.63, "kind": "shallow acceptor"}, {"charges": "-1/-2", "above_valence_band_eV": 0.0, "below_conduction_band_eV": 0.63, "kind": "shallow acceptor"}]}, "structure": {"cell": {"a": 4.226, "c": 20.531}, "sites": [["Mg", "3a", 0, 0, 0], ["Ge", "3b", 0, 0, 0.5], ["Te", "6c", 0, 0, 0.2508]], "relaxed_in": "r²SCAN+rVV10", "starting_structure": "a calculated one from the Alexandria database"}, "ground_state": {"method": "r²SCAN+rVV10", "program": "our DFT code", "energy_above_hull_meV_per_atom": 80, "magnetic_order": "none"}, "notes_on_the_results": {"notes": ["Charges from +2 to −2 were calculated, in a supercell of 48 atoms whose images lie 11.1 Å apart. There, at one mean-value k-point, away from Γ, VASP relaxed twelve defect structures with PBEsol, and then, with r²SCAN+rVV10, the best at each charge that the defect held. A relaxation stops, often at its first step in the second functional, once it is predicted to gain under 4 meV more in the first or 8 meV in the second, and that gain is counted. One that runs out of steps may have up to 50 meV left. The size correction (after Kumagai and Oba) uses a static permittivity of 61 to over 200 by axis.", "VASP then ran HSE06 on two of the defect's structures and on the perfect cell, with the atoms held. Those are the states that were stable in r²SCAN or might become so, and the hybrid hasn't tested any other charge. The valence-band top is the perfect cell's highest level, moved by r²SCAN's step from its k-point to the true top, and the gap of 0.6 eV is HSE06's by our DFT code. These values leave out spin–orbit coupling, which narrows the ground state's gap by 0.07 eV.", "As the Fermi level rises through the gap, the defect's charge goes from 0 to −1, then −2. (0/−1) is shallow: no deeper state of its hole was found, and a hydrogen-like model with a calculated band mass of 0.87 free-electron masses binds it by under 0.01 eV. (−1/−2) is shallow: no deeper state of its hole was found, and a hydrogen-like model with a calculated band mass of 0.87 free-electron masses binds it by under 0.01 eV. No positive state was found to be stable in the gap.", "Counting from the valence-band top, the study from r²SCAN+rVV10's energies, in the same gap, has (0/−1) shallow, under 0.01 eV from the valence-band top by a hydrogen-like model; (−1/−2) shallow, under 0.01 eV from the valence-band top by a hydrogen-like model.", "At a charge of −2, its 6 nearest Te (at first 2.99 Å away) move about 0.05 Å outwards.", "In HSE06 some of the charge is in a band at a charge of −1, so that state is left out.", "These further numbers aren't settled. A state at a charge of −1 isn't counted, since some of the charge is in a band. If it is counted, then by HSE06's own states, at −1 and −2, (−1/−2) lies 0.20 eV inside the valence band. The energy of so spread a hole depends on the cell. At its one k-point, the perfect crystal's highest filled level lies 0.33 eV below the valence-band top, and the hole gains up to 0.10 eV by exchange with itself.", "The study in r²SCAN has these doubts, which the hybrid hasn't tested. With the Fermi level at the conduction-band bottom, Mg on Ge's site and a distant vacancy of Mg together cost 0.6 eV less, so there this vacancy may turn into such a pair.", "The remaining notes are on the crystal's structure and ground state.", "In r²SCAN+rVV10, a gap as narrow as this crystal's is often half the real one, or less."], "on_the_method": {"known_error": "This sort of defect wasn't checked systematically, but donors' levels deeper than 0.1 eV were 0.3 eV from measured ones on average, and anion vacancies' 0.5 eV."}}, "run_times": {"this_property": ["Our DFT code, r²SCAN single point, 2 runs (4 atoms): 5 s (108 k-points) and 5 s (392 k-points) on 4 vCPUs (AMD EPYC).", "Our DFT code, r²SCAN single point with band energies, 5 runs (4 atoms): from 5 s (242 k-points, bands at 19 k-points) to 9 s (242 k-points, bands at 150 k-points) on 4 vCPUs, summing to 33 s.", "Our DFT code, HSE06 single point with band energies (4 atoms, 196 k-points, bands at 7 k-points): 70 s on 16 vCPUs (Intel Xeon).", "Our DFT code, r²SCAN DFPT Γ-point phonons, permittivity and Born charges with their ground state (4 atoms, 196 k-points, 784-point k-mesh for the density and further k-points of its own for the field's response): 92 s on 4 vCPUs (Intel Xeon).", "Our DFT code, r²SCAN DFPT Γ-point phonons with their ground state (4 atoms, 500 k-points): 17 s on 16 vCPUs (Intel Xeon).", "pydefect, finite-size charge corrections, 9 runs: 2 to 3 s each on 4 vCPUs, summing to 23 s.", "Its runs, timed or not, include those on the perfect crystal, and the semilocal search for the defect's structures."]}}